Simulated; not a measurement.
{"formula": "Gd2O3", "space_group": "Ia-3", "property": "relaxed structure and ground state", "method": {"name": "r²SCAN+D4", "program": "dft", "in_general": "The crystal is relaxed with density functional theory in a plane-wave PAW code, using r²SCAN+D4, with spin. That is r²SCAN, a meta-GGA functional, with the D4 correction for dispersion forces. DFT starts from a learned potential's guess (PET-MAD or PET-OMat) where that lies near the starting structure, and from the starting structure too where the guess goes far. A few collinear magnetic orders are tried wherever a moment survives, and the relaxation keeps the starting symmetry unless such an order lowers it. All this is at 0 K, for perfectly ordered crystals, without zero-point energy, spin–orbit coupling or a Hubbard U. D4 adds an attraction between pairs of atoms, whose strength goes by their elements, their numbers of neighbours and their estimated charges, and a term for triples. For many elements the pairs' strength can change abruptly with the number of neighbours, which put steps of up to 40 meV per atom in the energies of their measured crystals as we scaled the cells. Such steps turned up with Be, Na, Mg, K, Ca, Cr, Mn, Fe, Co, Ni, Rb, Sr, Tc, Ru, Pd, In, Sn, Cs, Ba, Eu, Re, Os, Tl and Pb, though seldom with some of them. Smaller ones, of up to about 7 meV per atom, also turned up with some of the other elements, most often Mo and W."}, "values": {"volume_Å3_per_atom": 15.64, "density_g_per_cm3": 7.7, "formation_energy_eV_per_atom": -3.775, "band_gap_eV": 3.91, "least_direct_gap_eV": 3.96, "magnetic_order": "ferrimagnetic", "net_spin_moment_μB_per_formula_unit": 0.0, "largest_atomic_spin_moment_μB": 6.86}, "structure": {"cell": {"a": 10.777}, "sites": [["Gd", "8a", 0, 0, 0], ["Gd", "24d", 0.2812, 0, 0.25], ["O", "48e", 0.0994, 0.141, 0.6291]], "relaxed_in": "r²SCAN+D4", "starting_structure": "a measured one from the Crystallography Open Database", "before_relaxation": {"space_group": "Ia-3", "cell": {"a": 10.811}, "sites": [["Gd", "8a", 0, 0, 0], ["Gd", "24d", 0.2793, 0, 0.25], ["O", "48e", 0.0986, 0.139, 0.624]]}}, "measured": ["Measured at 293 K: a = 10.811 Å (Delacotte et al., Chemistry of Materials, 2022; COD 4004084). The relaxed volume is 0.9% smaller. In the measured cell, the relaxed fractional coordinates put every atom within 0.06 Å of its measured place."], "notes_on_the_results": {"notes": ["Relaxed Gd₂O₃: space group Ia-3, 40 atoms in the primitive cell, 15.64 Å³ per atom, 7.70 g/cm³", "Neighbours: Gd1 has 6 O at 2.32 Å [GdO₆ octahedron, angles 79 to 101°]. Gd2 has 6 O (2 at 2.28, 2 at 2.30 and 2 at 2.38 Å). O has 4 Gd at 2.28 to 2.38 Å. The shortest Gd–Gd distance is 3.58 Å.", "Formation energy: −3.775 eV per atom, from ferromagnetic hcp Gd (space group P6_3/mmc) and O₂ molecules.", "Magnetism: undecided, since the lowest states are too close to rank with confidence. One has a net moment of 3.5 μB per formula unit, and the results here are for another, which is ferrimagnetic, with no net moment. Its opposed Gd moments are equal, as in an antiferromagnet, and it counts as ferrimagnetic only because no symmetry relates their sites. Spins are opposed in 2/3 of the Gd1–Gd2 pairs at 3.58 Å and in 2/3 of the Gd2–Gd2 pairs at 3.60 Å. The moments within atomic spheres, whose radii are about 0.4 of each atom's shortest bond and so grow with it, are Gd1 6.86; Gd2 6.85 and −6.85 μB.", "This is the lowest state found from 54 collinear starts. On the structure relaxed from parallel spins, rougher runs with fewer k-points give the states these energies in meV per Gd, by the share of pairs that are opposed: this order (2/3 of Gd1–Gd2 at 3.58 Å, 2/3 at 4.05 Å and none of Gd1–Gd1 at 5.39 Å), −5.1; half of Gd1–Gd2 at 3.58 Å, half at 4.05 Å and 2/3 of Gd1–Gd1 at 5.39 Å, −5.1; half of Gd1–Gd2 at 3.58 Å, half at 4.05 Å and none of Gd1–Gd1 at 5.39 Å, −5.1; all of Gd1–Gd2 at 3.58 Å, all at 4.05 Å and none of Gd1–Gd1 at 5.39 Å, −3.6; parallel, 0. With the full k-points, and relaxed only where that promised a gain, this state lies 5.1 meV per Gd below parallel spins. Relaxing this order promised next to no gain, so its structure is the one to which the parallel start relaxed. The list leaves out further states, from −5.0 up.", "Band gap (r²SCAN+D4): 3.91 eV, indirect, from H to Γ. Both edges belong to the spin of the positive moments. The least direct gap within one spin is 3.96 eV, at Γ."]}, "run_times": {"this_calculation": ["The learned potential PET-OMat, first guess at the structure, which DFT may not use (40 atoms): 10 s on 4 vCPUs (AMD EPYC).", "r²SCAN+D4 single point, 58 runs (spin-polarised): from 9 s to 2.1 min (both of those: 40 atoms, 3×3×3 k-mesh, light settings) on 16 vCPUs, summing to 26 min.", "r²SCAN+D4 single point (40 atoms, 16 k-points, spin-polarised, light settings): 1.9 min on 4 vCPUs (Intel Xeon).", "r²SCAN+D4 relaxation (40 atoms, 3×3×3 k-mesh, spin-polarised, 4 steps): 14 s on 16 vCPUs (AMD EPYC).", "r²SCAN+D4 single point with band energies, 2 runs (40 atoms, 4×4×4 k-mesh, spin-polarised): 43 s (bands at 22 k-points) and 75 s (bands at 65 k-points) on 16 vCPUs (AMD EPYC).", "Together these used 7.5 vCPU-hours."]}}